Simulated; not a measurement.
{"formula": "PrErCu2O2S2", "space_group": "P4mm", "property": "band gap", "method": {"name": "HSE06, without phonons or spin–orbit coupling", "program": "our DFT code", "known_error": "In our tests on 80 compounds of Cu or Ag, HSE06 missed the measured gap by 0.35 eV on average, and was usually too narrow."}, "notes": ["Real 4f levels can lie within the gap, and absorb light below it.", "The remaining notes are on the crystal's structure and ground state.", "Pr and Er are calculated as trivalent, with their 4f electrons held in the core, so those moments and levels are left out. Their PAW files are pslibrary's, regenerated with an added f projector that was set by agreement with VASP.", "Pr's filled 4f level can really lie above the anions' bands, and narrow the gap greatly. Pr₂O₃'s measured optical gap is 3.9 eV (quoted by Boust et al., arXiv:2110.00400), while in our test HSE06 gave 5.3 with Pr's 4f shell frozen."], "structure": {"cell": {"a": 3.865, "c": 8.4}, "sites": [["Pr", "1a", 0, 0, 0], ["Er", "1b", 0.5, 0.5, 0.2822], ["Cu", "2c", 0.5, 0, 0.638], ["O", "2c", 0.5, 0, 0.1579], ["S", "1a", 0, 0, 0.4761], ["S", "1b", 0.5, 0.5, 0.8138]], "relaxed_in": "r²SCAN", "starting_structure": "a calculated one from the Open Quantum Materials Database"}, "values": {"band_gap_eV": 2.61, "gap_type": "direct", "valence_top_at": "Γ", "conduction_bottom_at": "Γ", "least_direct_gap_eV": 2.61}, "ground_state": {"method": "r²SCAN", "program": "our DFT code", "energy_above_hull_meV_per_atom": 33, "band_gap_eV": 1.86, "magnetic_order_without_4f_moments": "none"}, "run_times": {"this_property": ["Our DFT code, HSE06 single point with band energies (8 atoms, 72 k-points, bands at 2 k-points): 2.2 min on 16 vCPUs (Intel Xeon)."]}}